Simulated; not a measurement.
{"formula": "Ge3Sb4O12", "space_group": "I-43d", "property": "electric field gradients and quadrupole couplings", "method": {"name": "r²SCAN", "program": "dft", "known_error": "In our tests on 74 crystals, 83 quadrupole couplings of various elements lay typically 10% from the measured ones, and within 25% four times in five, though small ones can be far off."}, "notes": ["The gradients are for atoms at rest. Vzz is the tensor's principal value of largest size. A coupling is the size of eQVzz/h, for the isotope's tabulated quadrupole moment Q (Stone, IAEA, INDC(NDS)-0833, 2021).", "Spin–orbit coupling is left out, which can move the gradients at and beside Sb. In our tests it moved some heavy elements' by next to nothing, and Bi's in Bi₂Se₃ by over half.", "The remaining notes are on the crystal's structure and ground state.", "The gap in r²SCAN is typically 20 to 30% too narrow, by our tests."], "structure": {"cell": {"a": 10.553}, "sites": [["Ge", "12a", 0.375, 0, 0.25], ["Sb", "16c", 0.0979, 0.0979, 0.0979], ["O", "48e", 0.0337, 0.1189, 0.6786]], "relaxed_in": "r²SCAN", "starting_structure": "a calculated one from the Materials Project"}, "values": {"sites": {"Ge": {"Vzz_1e21_V_per_m2": -0.36, "asymmetry": 0.0, "isotope": "73Ge", "quadrupole_coupling_size_MHz": 1.7, "highest_NQR_line_MHz": 0.284}, "Sb": {"Vzz_1e21_V_per_m2": -36.7, "asymmetry": 0.0, "Vzz_axis": "along ⟨111⟩", "isotope": "121Sb", "quadrupole_coupling_size_MHz": 482, "highest_NQR_line_MHz": 145}, "O": {"Vzz_1e21_V_per_m2": 11.2, "asymmetry": 0.58, "isotope": "17O", "quadrupole_coupling_size_MHz": 6.92, "highest_NQR_line_MHz": 1.96}}}, "ground_state": {"method": "r²SCAN", "program": "dft", "energy_above_hull_meV_per_atom": 8, "magnetic_order": "none"}, "notes_on_the_results": {"notes": ["Among the atoms of Sb, Vzz lies along 4 different directions.", "By Löwdin's projections, Sb's p orbital along the axis of Vzz holds 0.78 electrons, and the two across it 0.49 each on average. These counts move charge from anions to cations, so they compare only between sites with like neighbours, and to about 0.03 electron. In our tests such counts followed large changes of a gradient, but not always those of about 10%."]}, "run_times": {"this_property": ["r²SCAN single point with electric field gradients (38 atoms, 4×4×4 k-mesh): 33 s on 4 vCPUs (AMD EPYC).", "r²SCAN single point (38 atoms, 4×4×4 k-mesh): 48 s on 4 vCPUs (AMD EPYC).", "Together these used 5.4 vCPU-minutes."]}}